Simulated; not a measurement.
{"formula": "Ba2YCo2F11", "space_group": "P3_2", "property": "magnetic ground state among collinear orders", "method": {"name": "r²SCAN+U (U = 2.3 eV on Co)", "program": "dft", "known_error": "On oxides and halides with a U in our tests, it told rightly whether a magnet has a net moment or is an antiferromagnet in 158 of 184, missed measured ordered moments by 0.3 μB on average, and gave an order to 10 of 11 that really have none. Its competing phases and elements may have used any of our builds. Put on one zero, their energies agreed within 0.13 meV per atom in nine of ten, but about one magnetic run in fifty ended in another state."}, "notes": ["The moments are spins alone, and a site's is that within a sphere whose radius is about 0.4 of its atom's shortest bond.", "A label such as Co1 counts that element's sites, in the structure's order.", "In our tests on five chlorides and bromides, the gap in r²SCAN with a U was up to 1.5 eV too narrow. We have tested no fluoride, whose gap may be several eV too narrow."], "caution": "Some of these results are doubtful; see the notes after them.", "structure": {"cell": {"a": 7.786, "c": 13.29}, "sites": [["Ba", "3a", 0.0107, 0.1373, 0], ["Ba", "3a", 0.2164, 0.508, 0.5365], ["Y", "3a", 0.5596, 0.2173, 0.099], ["Co", "3a", 0.042, 0.7099, 0.0933], ["Co", "3a", 0.4193, 0.0537, 0.5888], ["F", "3a", -0.0193, 0.2482, 0.6982], ["F", "3a", -0.0005, 0.6442, 0.7288], ["F", "3a", 0.1022, 0.658, 0.2369], ["F", "3a", 0.157, 0.3091, 0.2058], ["F", "3a", 0.1436, 0.0655, 0.8202], ["F", "3a", 0.2555, 0.6596, 0.0529], ["F", "3a", 0.2898, 0.2154, 0.6239], ["F", "3a", 0.4027, 0.011, 0.2153], ["F", "3a", 0.5595, 0.496, 0.0704], ["F", "3a", 0.5049, 0.1132, 0.4369], ["F", "3a", 0.6213, 0.2935, 0.925]], "relaxed_in": "r²SCAN+U (U = 2.3 eV on Co)", "starting_structure": "a calculated one from the Materials Project"}, "values": {"magnetic_order": "ferrimagnetic", "kind_of_order_is_decided_in_this_method": true, "net_moment_μB_per_formula_unit": 0.0, "site_moments_μB": {"Co1": 2.6, "Co2": -2.61, "F4": -0.04, "F5": 0.04, "F6": 0.04}, "list_of_orders": [{"order": "the ground state's order (spins opposed in all of the Co1–Co2 pairs at 3.22 Å, all at 3.61 Å and none of the Co2–Co2 pairs at 5.69 Å)", "energy_meV_per_magnetic_atom": -3.4}, {"order": "spins opposed in 1/3 of the Co1–Co2 pairs at 3.22 Å, all at 3.61 Å and 2/3 of the Co2–Co2 pairs at 5.69 Å", "energy_meV_per_magnetic_atom": -3.4}, {"order": "spins opposed in none of the Co1–Co2 pairs at 3.22 Å, all at 3.61 Å and all of the Co2–Co2 pairs at 5.69 Å", "energy_meV_per_magnetic_atom": -3.4}, {"order": "parallel spins", "energy_meV_per_magnetic_atom": 0}]}, "ground_state": {"method": "r²SCAN+U", "program": "dft", "energy_above_hull_meV_per_atom": 69}, "notes_on_the_results": {"notes": ["By their coarse meshes of k-points, the list's energies can be several meV off.", "The crystal's relaxation moved far from the starting structure.", "Its opposed Co moments are equal, as in an antiferromagnet, and it counts as ferrimagnetic only because no symmetry relates their sites. Spins are opposed in all of the Co1–Co2 pairs at 3.22 Å and in all at 3.61 Å.", "This is the lowest state found from 19 collinear starts. The list's distances and energies, per Co, are from rougher runs with fewer k-points, on the structure relaxed from parallel spins. With the full k-points, and relaxed only where that promised a gain, this state lies 3.4 meV per Co below parallel spins. Relaxing this order promised next to no gain, so its structure is the one to which the parallel start relaxed. The list leaves out further states, from −2.3 up.", "The electrons with a U may settle in several states, and this is the lowest that a search found in this cell."]}}